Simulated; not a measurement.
{"formula": "V3Cu2", "space_group": "I4/mmm", "property": "magnetocrystalline anisotropy and orbital moments", "method": {"name": "r²SCAN with spin–orbit coupling, in the projected form, by second variation, summed by tetrahedra", "program": "dft", "known_error": "On 20 ferromagnetic metals in our tests, given their measured structures and orders, it had the measured easy direction for 16 and the anisotropy constant within a factor of two for 10, but another order can reverse its sign. r²SCAN has no unique form for spins that can tilt. On 60 random magnets with small cells, in the DFT code but with smearing, older PAW data and coarser k-meshes, the spin–orbit part in its multicollinear form, which we trust less, differed from the projected form's by a median of 21%, and had the other sign for 6. In the projected form, second variation came within 10% of self-consistent runs for 56 of the 58 of those that had both."}, "notes": ["The anisotropy is for 0 K, and includes the dipolar energy. We haven't tested the orbital moments against measurements.", "The remaining notes are on the crystal's structure and ground state.", "r²SCAN can give a metal moments that are too large, or that the real one lacks, and can choose the wrong order."], "caution": "Some of these results are doubtful; see the notes after them.", "values": {"anisotropy_constant_MJ_per_m3": 0.014, "anisotropy_energy_meV_per_magnetic_atom": 0.0029, "easy_axis": "[110]", "hard_axis": "c", "direction_is_clear_of_the_k_point_error": true, "orbital_moments_μB": {"spins along [110]": {"V2": -0.014}, "spins along [1 −1 0]": {"V2": -0.013}}}, "structure": {"cell": {"a": 3.024, "c": 13.973}, "sites": [["V", "2a", 0, 0, 0], ["V", "4e", 0, 0, 0.399], ["Cu", "4e", 0, 0, 0.2045]], "relaxed_in": "r²SCAN", "starting_structure": "a calculated one from the Open Quantum Materials Database"}, "ground_state": {"method": "r²SCAN", "program": "dft", "energy_above_hull_meV_per_atom": null, "magnetic_order": "antiferromagnetic"}, "notes_on_the_results": {"notes": ["In the calculated order, spins are opposed in all of the V2–V2 pairs at 2.82 Å and in all at 3.02 Å. An element's sites are numbered as they come in the structure. The real crystal's pattern can be another.", "Spin–orbit coupling is added to the collinear state by second variation. In r²SCAN the spin moments within atomic spheres are V2 ±1.25 μB.", "The easiest direction is [110]. Spins along [1 −1 0] cost 0.0029 meV per magnetic atom more, and along c, the hardest, 0.0038. The barrier between the first two is K = 0.0144 MJ/m³, to within about 0.0026 from the k-points and how they are summed. The order has less symmetry than the crystal, and this is for the domain whose spins are reversed by the shortest step along [1 −1 1] and kept by that along [111].", "In meV per magnetic atom, the energy along [1 −1 0] less that along [110] is made of +0.0021 from spin–orbit coupling in second variation with smearing, +0.0011 from removing the smearing and −0.0003 from the dipolar fields between the atoms (without a sample's shape). Half the change in each element's spin–orbit energy is V −0.0054, Cu +0.0074. That splits what two elements cause together equally between them, and would add up to the first part if second order were exact. The shares leave out what removing the smearing adds, so they are at best a rough guide to which element causes the anisotropy.", "Orbital moments are means over a site's atoms, projected on orthogonalised (Löwdin) atomic orbitals, in second variation, and positive where parallel to the atom's spin.", "The elements' parts nearly cancel, so second variation may be far off a self-consistent result.", "The dipolar part is summed over the spin density of the run without spin–orbit coupling. It leaves out each atom's field on itself, taking an atom to be all the points that lie nearest to it.", "In its projected form, r²SCAN sees the spin density only along the direction that is being tested, so a tilt of the spins away from that direction has no exchange field.", "The finest k-mesh has 2,304 points. The directions' energies are summed on it by tetrahedra, which have no smearing but converge more slowly with the k-mesh. The density, the spin and orbital moments and the elements' shares have a Gaussian smearing of 0.1 eV. The PAW data and the cutoff, of 495 eV, are the defaults of the DFT code.", "The remaining notes are on the crystal's structure and ground state.", "The energy above the hull isn't given."]}, "run_times": {"this_property": ["r²SCAN single point (10 atoms, 288 k-points, spin-polarised): 22 s on 4 vCPUs (Intel Xeon).", "NumPy and SciPy, dipolar sum over the spin density: 4 s on 4 vCPUs (Intel Xeon).", "r²SCAN single point with force-theorem magnetic anisotropy, continued from the converged state (10 atoms, 288 k-points, 2,304-point k-mesh for the non-self-consistent bands, spin-polarised): 3.2 min on 4 vCPUs (Intel Xeon).", "Together these used 14 vCPU-minutes."]}}